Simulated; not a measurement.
{"film": "NiAl", "face": "NiAl(100)", "precursor": "Ni(CO)4", "co_reactants": ["Al(N(CH3)2)3", "H2"], "about": "A calculated cycle of thermal atomic layer deposition (ALD), in growth on one face of the film itself, so it says nothing of nucleation on another material. Its values are calculated, and use a measurement only where they say so. The precursor and the process may never have been tried, and volatility wasn't calculated. * marks an adsorbed species, (g) a gas and (s) a solid. Formulas show which atoms are joined, and no multiple bonds.", "caveat": "In rev-vdW-DF2's tests of this slab with Cl, CO and an adatom, a finer k-mesh than the energies' moved an energy of adsorption by up to 0.02 eV (1.4%), a wider cell (where the site was the same) by 0.007 eV (0.4%), and more held layers by 0.03 eV (1.9%), where the percentages are of those energies' mean size.", "series": ["Thermal ALD on NiAl(100) with Al(N(CH3)2)3 and then H2, in which the metal's precursor changes", "Thermal ALD on NiAl(100) from Ni(CO)4, in which the co-reactant changes", "Thermal ALD from Ni(CO)4 and Al(N(CH3)2)3 and then H2, in which the film or its face changes"], "conditions": "Ni(CO)4 at 10 Pa for 2 s, then Al(N(CH3)2)3 at 100 Pa for 10 s, then H2 at 100 Pa for 10 s, each followed by 5 s in vacuum. Single Al(N(CH3)2)3 units are in equilibrium with larger molecules, which are taken to land as such units with no barrier.", "method": {"slab": "The slab was cut from the crystal at rev-vdW-DF2's lattice (a = 2.881 Å), and is 8.6 Å thick, with its lowest 57% of atoms held and Al outermost. In rev-vdW-DF2 its surface energy is 26% above that of the lowest face that was tried, (110), at chemical potentials midway between those of the film's equilibria with its two neighbouring solids.", "dft": "Plane-wave PAW DFT in our DFT code. Each adsorbed fragment and each step was calculated alone on a slab about 11 to 14 Å wide. Learned potentials proposed poses and paths, and rev-vdW-DF2 gave the structures and the adsorbates' harmonic vibrations. r²SCAN+rVV10, optB88-vdW and RPBE are single points on those. optB88-vdW is close kin to rev-vdW-DF2, so their agreement shows little. RPBE has no dispersion, and can leave a molecule unbound on those structures, which acts as a false barrier to its landing, so its kinetics means little for bulky precursors.", "network": "The steps were listed by rule: the loss of each ligand, the scissions of small fragments, chosen transfers of H and of ligands, and the ways to volatile products. A step outside that list may be faster. A metal complex or silane that any of our cycles doses is taken only in the pose in which it lands, even where a step makes it on the face. Some have a form that is lower by 0.2 to about 2 eV, so such a step can be far too slow. A larger ligand breaks down only by the one or two routes that a rough search with the learned potential PET-MAD found easiest, and takes H in one order. That choice matters: for one Ru precursor, adding other cycles' carbon fragments cut the growth 7 to 600 times, and the precursor's own deposition thousands of times. The co-reactant by itself runs on all this cycle's steps, which depend on the precursor's ligands, so its own deposit, and whether growth counts as self-limited, can differ greatly between cycles on one face.", "rates": "Harmonic transition-state theory, on the adsorbates' own modes less a saddle's lowest, with those under 50 cm⁻¹ raised to that, and ideal gases with their full entropy. There's no tunnelling, and equivalent paths count once. Diffusion and a molecule's landing in its adsorbed state are assumed to have no barrier. An atom joins or leaves a solid, with no barrier, as a bare adatom. On a flat face a lone one usually lies well above the solid, so the last ligand may leave more easily at a real step or island. A metal atom can also do so with one of the face's O, as at a kink, and in a further run with one halogen. Either can give etching, which may or may not be real. Where DFT's layers of a compound film's own elements, or of Al or Zn, gather into islands, atoms also pass straight between those and the solids, which can speed etching as well as growth, though a step's values are a lone adatom's. Other atoms first have to leave theirs.", "simulation": "Our own mean-field rate equations, with 15 sites a nm² and nothing fitted to measurements, ran from the clean face for up to 100 cycles. Residues can go on building up for thousands, so even a growth that isn't marked as still changing may later fall, or stop. By-products never return, one with a metal, Si or B but no C or H leaves no faster than its vapour pressure in that functional allows (where it isn't also a reactant, and the calculated solids and 100 Pa of O2 can make it up; RPBE's is often many powers of ten above the others', and can give false etching), and the face keeps its structure. In a cycle, residues stay on top and block the face, and a solid that their chemical potentials favour is only noted. The precursor was also run by itself, on the steps that all its cycles on this face share, and once more with its metal's carbides, nitrides, oxides and phosphides free to grow and one atomic layer of the film within reach. Any carbon of its own can also become graphite, with no barrier, in a third such run, and in no other. In those three its own O, and its N except on a nitride, are crowded as its other fragments are. No other solid has a surface of its own, so the model can miss the growth of an oxide that ends a real window. The cycles ended sooner only where they repeated exactly, or were very slow to integrate. Any others are marked as still changing if their deposit varied by over 5% plus 0.005 atoms a nm² in the last 30, unless they swing. A swing's mean can depend on the time steps. The metal and each calculated compound of the film's two elements can grow, with no barrier to nucleation or to mixing, though a bare metal atom reaches a compound only through its pure solid, and one atomic layer of the earlier film can react in each cycle, or in the whole of a reactant's run by itself. Many windows rest on that depth. Bare foreign adatoms that are under 1e-20 a site name no solid, unless the face also holds islands of them, or bare carbon chains.", "crowding": "A fragment's binding weakens as in DFT's layers of it, or of one with the same two or more atoms other than H, and steeply beyond the densest, which a small cell can make too sharp for a large ligand. Any other, and NH3, is raised by the layer's spreading pressure times its van der Waals footprint, and if it's volatile by at most its binding. Any attraction in DFT's layers is left out, unless single atoms gather into islands. A gas with a calculated vapour pressure counts as volatile above 1e-4 Pa, a sharp switch that can itself start or stop the growth. Only this cycle's own layers lend their curves, so another cycle on this face may crowd the same fragment differently. A molecule that may lie on top of the layer takes almost no room, so one that evaporates slowly can pile up past a layer. A metal complex's saddle is raised as its reactants are, and any other by the mean of its two sides. There are no hydrogen bonds between unlike species, so NH3 and H2O are hindered too much. In 5678 of our rev-vdW-DF2 calculations of a fragment or a saddle in a layer of another, made after this rule was chosen, the mean rise was 0.52 eV, and 0.80 eV by this rule, whose mean error was 0.50 eV (77% of the rises' mean size). 40% of those layers were of O, CO, Cl or F, and 75% on pure metals. A full layer can jam, since a step's products need their whole size in it, which can give a false lack of growth. Growth can be very sensitive to those sizes: making one residue 7% smaller cut one cycle's a hundredfold, and giving fragments that differ only in H their own sizes, in place of one, moved some onsets by over 200 K, in several functionals alike. The model also assumes that H crowds only H, that bare metal atoms crowd only each other, that a co-reactant's own O, N, halogen, Si, B, Al or Zn species crowd only each other (but for O beside a halide or oxide precursor), and that all the rest crowd each other. In DFT's layers those groups do crowd each other. The assumption stands in for a real layer's defects and for reactions on top of it, so the groups' amounts can add up to more than a real face holds. One further run has a single group. Where a layer was calculated in two cells, and its lone fragment binds more strongly in the wider one than in the narrower, that gain is left out, as is any smaller repulsion."}, "checks_against_measurements": ["This model missed our pass mark against published processes (70% of each outcome right, and temperatures within 50 K, better than guessing their median and 75% in order). So did an earlier version, whose cases guided its changes. It ran at its own doses, on flat faces, and is fitted to no case, but wasn't built blind to any. Growth counted, self-limited or not, at any temperature that the paper tried, unless one foreign solid stayed favoured. The figures are rev-vdW-DF2's. Its new cases are too few for a pass. Of 6 processes that grew the metal, it grew it in 3, but all of those are just old cases with one more dose. In 6 that grew an oxide or a nitride, it grew no metal, but nothing else either. For 7 precursors, its temperatures of decomposition were a mean 219 K from the published ones (42% of the absolute temperature; +162 K with its sign), or 120 K (23%; +40 K) if their carbon can become graphite, against 85 K for guessing their median. Many of the published ones are only upper bounds, and one is disputed. On the old cases, which are no test of the changes, it grew the metal in 19 of the 24 that did (RPBE in 4, and rev-vdW-DF2 in 2 if every adsorbate crowds every other), and wrongly in 3 of the 11 that didn't. It was off by 78 K (16%; +58 K) in 18 lowest reported temperatures of growth, against 47 K for guessing, and by 267 K (50%; +255 K) in 8 of decomposition, or 126 K (24%; +37 K) with graphite, against 86 K. Temperatures outside 50 to 650 °C count as those ends, and without graphite 9 of the 15 precursors didn't decompose below 650 °C. Most of the processes that grew the metal burn the ligands of Ru, Rh or Ir, and none confirms the model's growth from a chloride, or of a silicide or an aluminide.", "The model also missed our pass mark on published processes for Co, Cu, Ni, Pt, W and four nitrides, with no silicide or aluminide among them. They were listed beforehand, but the model was then changed after runs on closely related cycles, and a few weren't calculated. In rev-vdW-DF2 it grew the metal in 13 of 15 that did (7 if every adsorbate crowds every other, and 4 in RPBE), though two of those were only a Cu precursor's own decomposition. The count stayed at 13 until more of nitrogen's steps were added, which made it 14, but that came after these results had been seen, so the gain is no test. It grew the metal in just 2 of 12 more that had been set aside as poorer tests. It grew a conducting nitride in 2 of 10 that did, and only from 450 °C. Of 28 that gave an oxide, another nitride or nothing, it wrongly grew the conductor in 11 (4 with that crowding), and nothing in 14. With O₂ or O₃ as the only co-reactant, all 12 processes of Co, Cu, Ni and W really gave oxides, but it gave the metal in 7. It was off by a mean 122 K (23% of the absolute temperature; +89 K with its sign) in 11 lowest reported temperatures of growth, most of all on the nitrides, against 79 K for guessing their median. In 11 temperatures of decomposition, many only bounds and none on Cu or Ni, it was off by 264 K (51%; +264 K), or 135 K (26%; +84 K) with graphite, against 66 K. Those figures count as 650 °C the 2 that didn't grow below that, and the 7 that didn't decompose (1 with graphite).", "Against the tabulated enthalpies of 26 whole reactions of 12 precursors (halides, carbonyls and RuO₄), for each molecule of precursor, the mean absolute error was 1.57 eV (47% of the mean size) in rev-vdW-DF2, 1.59 (47%) in r²SCAN+rVV10, 1.94 (57%) in optB88-vdW and 1.76 (52%) in RPBE. Every one was too far uphill in every method, so the methods' spread doesn't show this error. VASP repeated three of them in all but RPBE, and was a further 0.05 to 0.36 eV uphill (2% to 13% of the error). In rev-vdW-DF2, 93 differences between them of over 0.3 eV (5.1 on average) were 15% off, and 95% had the right sign. So rev-vdW-DF2 missed our pass mark (0.5 eV and 15%). For 3 that burn two precursors' ligands, the mean absolute error was 5.53 eV (8.9% of the mean size) in rev-vdW-DF2, 4.46 (7.1%) in r²SCAN+rVV10, 5.67 (9.1%) in optB88-vdW and 4.88 (7.8%) in RPBE. So rev-vdW-DF2 missed our pass mark (the same).", "Against 15 barriers of small molecules on Ru, Rh, Ir and NiAl, derived from measurements (three are those of functionals that match molecular beams, one of them RPBE), the mean absolute error was 0.41 eV (46% of the mean size) in rev-vdW-DF2, 0.50 (55%) in r²SCAN+rVV10, 0.35 (39%) in optB88-vdW and 0.16 (18%) in RPBE. On average rev-vdW-DF2 put the 7 from the gas 0.56 eV (77%) too low, the 5 splittings on the surface 0.29 eV (31%) too low and the 3 recombinations 0.28 eV (22%) too high. In rev-vdW-DF2, 29 differences between them of over 0.2 eV (0.87 on average) were 58% off, and 86% had the right sign. So rev-vdW-DF2 missed our pass mark (0.2 eV and 25%, with differences under 50% off and 85% right in sign). RPBE met it. Trends between faces are barely tested. No measured case had a halogen, a precursor or a large ligand, or was on Mo or a silicide.", "Against 9 binding energies of H, O and small molecules on Ru, Rh and Ir, derived from measurements, the mean absolute error was 0.33 eV (29% of the mean size) in rev-vdW-DF2, 0.49 (43%) in r²SCAN+rVV10, 0.33 (29%) in optB88-vdW and 0.29 (25%) in RPBE. In rev-vdW-DF2, all of them were too strong. RPBE's error is mostly that of NH₃ and two alkanes, which it binds too weakly or not at all. In rev-vdW-DF2, 7 differences between them of over 0.2 eV (0.61 on average) were 25% off, and 100% had the right sign. So rev-vdW-DF2 missed our pass mark (0.2 eV and 25%, with differences under 50% off and 85% right in sign). Trends between faces are barely tested. No measured case had a halogen, a precursor or a large ligand, or was on Mo or a compound."], "this_network": {"fragments": 68, "steps": {"with a saddle": 105, "with no saddle on their lowest proposed path": 2, "with an estimated top": 3}, "layers": 19}, "how_steps_are_given": "Each functional's list is the reaction energy and the barrier (electronic, in eV), and log10 of the rate constant per second at 200, 300 and 400 °C. All are for the bare face, and count from reactants that lie apart, so crowding changes them. A rate is the constant times each reactant's coverage, and a landing's is for one site at its dose's pressure. The bonds and the prefactor are rev-vdW-DF2's, and the prefactor goes with the electronic barrier at 300 °C. The lists of fastest steps rank only scissions, chosen transfers and desorption, and not additions or most other reverse steps, which may be faster.", "cycle": {"simulation": "rev-vdW-DF2's at 150 °C", "outcome": "unlimited growth, with solid C favoured; the precursor by itself deposits more if its residues can form Ni3C (which is unstable to its elements at 300 °C, and so stands for an impure film)", "its last cycle's balance for each Ni atom, to two figures, without traces but with side reactions, which an endless supply of gas can make huge": "0.67 [Al(N(CH3)2)3]2(g) + Ni(CO)4(g) → 0.18 Ni2Al3(s) + 0.11 Ni3Al4(s) + 0.32 NiAl(s) + 0.056 Al(N(CH3)2)3(g) + 3.9 CH3NCH2(g) + 4 CO(g) + 1.9 H2(g)", "doubt": "For its gases to leave at 150 °C, the model's crowding has to weaken their binding: CH3NCH2's by at least 1.0 eV. On a real face they may stay, or react in another way.", "route": "One closed route along that cycle's net flows, for one unit of Ni2Al3. Others run beside it, so its net reaction needn't be the balance. On balance this route takes up no H2.", "net": {"reaction": "3/2 [Al(N(CH3)2)3]2(g) + 2 Ni(CO)4(g) → Ni2Al3(s) + 9 CH3NCH2(g) + 8 CO(g) + 9/2 H2(g)", "electronic energy, and free energy at 200, 300 and 400 °C with each gas at 1 bar, in eV": {"rev-vdW-DF2": [18.45, 3.54, 0.86, -1.81], "r²SCAN+rVV10": [20.2, 5.28, 2.61, -0.06], "optB88-vdW": [18.88, 3.97, 1.29, -1.38], "RPBE": [14.1, -0.82, -3.49, -6.16]}, "agreement": "The functionals disagree on the sign at 300 °C, where they differ by up to 6.10 eV, or 296% of its mean size.", "by_other_methods": {"about": "Enthalpy at 298 K, partly from measurement. The gases and the solid's free atoms are in each method, in Gaussians, with rev-vdW-DF2's vibrations. The atoms condense by their elements' measured enthalpies of sublimation (CRC Handbook, 2000), and a compound forms from its elements in rev-vdW-DF2. It has no spin–orbit coupling, whose lowering of a heavy atom would put deposition further downhill. No rate or simulation uses it. Against the tabulated enthalpies of 12 reductions of gaseous halides and oxides by H₂, the mean absolute error was 0.46 eV (20% of the mean size) in ωB97M-V, 0.55 (23%) in ωB97M(2) and 0.35 (15%) in CCSD(T). So ωB97M-V missed our pass mark (0.5 eV and 15%). On the 26 reactions by which the slabs' methods were checked, the mean absolute error was 0.72 eV (21% of the mean size) in ωB97M-V, 0.85 (25%) in ωB97M(2) and 0.32 (9.4%) in CCSD(T). On the 3 that burn ligands, the mean absolute error was 1.68 eV (2.7% of the mean size) in ωB97M-V, 1.68 (2.7%) in ωB97M(2) and 0.32 (2.1%) in CCSD(T) (on the 1 that gave a value). No scored case had Rh or Ir. The double hybrid ωB97M(2) can break down on Ni and Co complexes: it gives 4.0 eV for Ni(CO)4 → Ni + 4 CO, over twice CCSD(T)'s 1.9. No scored case had Co.", "enthalpy_at_25_°C_eV": {"ωB97M-V": 14.35, "ωB97M(2)": 20.64}}}, "doses": [{"dose": "Ni(CO)4", "sum": "2 Ni2Al3(s) + 2 Ni(CO)4(g) + 3 H* → 6 NiAl(s) + 8 CO(g) + 3/2 H2(g)", "steps": [{"step": "Ni(CO)4(g) → Ni(CO)4*", "times": "2", "rev-vdW-DF2": [-2.13, 0.0, 3.8, 3.7, 3.7], "r²SCAN+rVV10": [-2.44, 0.0, 3.8, 3.7, 3.7], "optB88-vdW": [-2.21, 0.0, 3.8, 3.7, 3.7], "RPBE": [-0.58, 0.0, 3.8, 3.0, 2.3]}, {"step": "Ni(CO)4* → Ni(CO)3* + CO*", "times": "2", "note": "Its lowest proposed path had no saddle. Any further barrier is the height of a pose on that path over the lowest one.", "rev-vdW-DF2": [-1.05, 0.0, 13.0, 13.1, 13.1], "r²SCAN+rVV10": [-1.05, 0.05, 12.6, 12.7, 12.8], "optB88-vdW": [-1.03, 0.0, 13.0, 13.1, 13.1], "RPBE": [-1.06, 0.0, 13.0, 13.1, 13.1], "log10_prefactor": 13.1}, {"step": "Ni(CO)3* → Ni(CO)2* + CO*", "times": "2", "rev-vdW-DF2": [-1.46, 0.01, 12.5, 12.5, 12.5], "r²SCAN+rVV10": [-1.73, 0.0, 12.6, 12.6, 12.6], "optB88-vdW": [-1.47, 0.02, 12.4, 12.4, 12.5], "RPBE": [-1.16, 0.0, 12.6, 12.6, 12.6], "bonds_at_the_saddle": "Ni–C 2.12 Å", "log10_prefactor": 12.6}, {"step": "Ni(CO)2* → Ni(CO)* + CO*", "times": "2", "rev-vdW-DF2": [-0.27, 0.73, 5.2, 6.6, 7.5], "r²SCAN+rVV10": [-0.2, 0.92, 3.3, 4.9, 6.1], "optB88-vdW": [-0.36, 0.66, 6.0, 7.2, 8.0], "RPBE": [0.09, 0.73, 5.2, 6.6, 7.5], "bonds_at_the_saddle": "Ni–C 2.69 Å", "log10_prefactor": 13.0}, {"step": "Ni(CO)* → Ni* + CO*", "times": "2", "rev-vdW-DF2": [0.23, 1.1, 1.2, 3.2, 4.6], "r²SCAN+rVV10": [0.27, 1.28, -0.7, 1.7, 3.3], "optB88-vdW": [0.16, 1.06, 1.6, 3.6, 4.9], "RPBE": [0.59, 1.1, 1.2, 3.2, 4.6], "bonds_at_the_saddle": "Ni–C 2.65 Å", "log10_prefactor": 12.9}, {"step": "CO* → CO(g)", "times": "8", "rev-vdW-DF2": [1.83, 1.83, -2.1, 1.2, 3.5], "r²SCAN+rVV10": [2.04, 2.04, -4.4, -0.7, 1.9], "optB88-vdW": [1.85, 1.85, -2.3, 1.0, 3.4], "RPBE": [1.1, 1.1, 5.6, 7.6, 8.9], "log10_prefactor": 17.3}, {"step": "2 H* → H2*", "times": "3/2", "rev-vdW-DF2": [1.0, 1.2, 0.7, 2.9, 4.5], "r²SCAN+rVV10": [1.13, 1.35, -0.9, 1.6, 3.4], "optB88-vdW": [1.07, 1.28, -0.2, 2.2, 3.9], "RPBE": [0.84, 1.16, 1.1, 3.3, 4.8], "bonds_at_the_saddle": "H–H 0.83 Å", "log10_prefactor": 13.5}, {"step": "H2* → H2(g)", "times": "3/2", "rev-vdW-DF2": [0.04, 0.04, 11.3, 11.2, 11.1], "r²SCAN+rVV10": [0.03, 0.03, 11.4, 11.3, 11.2], "optB88-vdW": [0.05, 0.05, 11.2, 11.1, 11.0], "RPBE": [0.0, 0.0, 11.7, 11.5, 11.4], "log10_prefactor": 11.5}, {"step": "Ni* → Ni(s)", "times": "2", "reaction_energy_eV": {"rev-vdW-DF2": 0.21, "r²SCAN+rVV10": -0.05, "optB88-vdW": 0.28, "RPBE": 0.38}}, {"step": "3 Ni2Al3(s) → 2 Ni3Al4(s) + Al*", "times": "2/3", "reaction_energy_eV": {"rev-vdW-DF2": -0.03, "r²SCAN+rVV10": -0.07, "optB88-vdW": 0.04, "RPBE": -0.07}}, {"step": "Ni3Al4(s) → 3 NiAl(s) + Al*", "times": "4/3", "reaction_energy_eV": {"rev-vdW-DF2": -0.03, "r²SCAN+rVV10": 0.0, "optB88-vdW": -0.02, "RPBE": -0.04}}, {"step": "1/3 Ni(s) + Al* → 1/3 NiAl3(s)", "times": "6", "reaction_energy_eV": {"rev-vdW-DF2": -0.03, "r²SCAN+rVV10": -0.04, "optB88-vdW": 0.03, "RPBE": -0.04}}, {"step": "1/2 NiAl3(s) → 1/2 NiAl(s) + Al*", "times": "4", "reaction_energy_eV": {"rev-vdW-DF2": -0.35, "r²SCAN+rVV10": -0.35, "optB88-vdW": -0.4, "RPBE": -0.33}}]}, {"dose": "Al(N(CH3)2)3", "sum": "6 NiAl(s) + 3/2 [Al(N(CH3)2)3]2(g) + 3 Al(N(CH3)2)2* → 3 Ni2Al3(s) + 3 Al(N(CH3)2)3* + 6 CH3NCH2(g) + 3 H2(g)", "steps": [{"step": "[Al(N(CH3)2)3]2(g) → 2 Al(N(CH3)2)3*", "times": "3/2", "rev-vdW-DF2": [-4.9, 0.0, 4.7, 4.6, 4.3], "r²SCAN+rVV10": [-5.15, 0.0, 4.7, 4.6, 4.5], "optB88-vdW": [-5.0, 0.0, 4.7, 4.6, 4.5], "RPBE": [-2.59, 0.0, -0.3, -1.7, -2.7]}, {"step": "Al(N(CH3)2)2* → Al(N(CH3)2)* + N(CH3)2*", "times": "3", "rev-vdW-DF2": [-0.15, 0.84, 5.0, 6.5, 7.5], "r²SCAN+rVV10": [-0.14, 0.98, 3.5, 5.2, 6.5], "optB88-vdW": [-0.14, 0.84, 5.0, 6.5, 7.5], "RPBE": [-0.14, 0.95, 3.8, 5.5, 6.7], "bonds_at_the_saddle": "Al–N 2.85 Å", "log10_prefactor": 13.9}, {"step": "Al(N(CH3)2)* → Al* + N(CH3)2*", "times": "3", "rev-vdW-DF2": [-0.43, 0.8, 5.4, 6.8, 7.8], "r²SCAN+rVV10": [-0.45, 0.95, 3.7, 5.4, 6.7], "optB88-vdW": [-0.45, 0.78, 5.6, 7.0, 7.9], "RPBE": [-0.48, 0.76, 5.7, 7.1, 8.0], "bonds_at_the_saddle": "Al–N 2.94 Å", "log10_prefactor": 13.8}, {"step": "N(CH3)2* → CH3NCH2* + H*", "times": "6", "rev-vdW-DF2": [-0.5, 0.85, 5.6, 7.0, 7.9], "r²SCAN+rVV10": [-0.53, 0.9, 5.0, 6.5, 7.5], "optB88-vdW": [-0.57, 0.83, 5.8, 7.1, 8.1], "RPBE": [-0.38, 0.82, 5.9, 7.2, 8.1], "bonds_at_the_saddle": "C–H 1.85 Å", "log10_prefactor": 14.4}, {"step": "CH3NCH2* → CH3NCH2(g)", "times": "6", "rev-vdW-DF2": [2.7, 2.7, -10.0, -5.2, -1.8], "r²SCAN+rVV10": [2.91, 2.91, -12.3, -7.0, -3.4], "optB88-vdW": [2.77, 2.77, -10.8, -5.8, -2.3], "RPBE": [1.84, 1.84, -0.9, 2.4, 4.7], "log10_prefactor": 18.6}, {"step": "2 NiAl(s) + Al* → Ni2Al3(s)", "times": "3", "reaction_energy_eV": {"rev-vdW-DF2": 0.03, "r²SCAN+rVV10": 0.02, "optB88-vdW": 0.0, "RPBE": 0.05}}, {"step": "2 H* → H2*", "times": "3", "values": "as above"}, {"step": "H2* → H2(g)", "times": "3", "values": "as above"}]}, {"dose": "H2", "sum": "3 Al(N(CH3)2)3* → 3 Al(N(CH3)2)2* + 3 CH3NCH2(g) + 3 H*", "steps": [{"step": "Al(N(CH3)2)3* → Al(N(CH3)2)2* + N(CH3)2*", "times": "3", "rev-vdW-DF2": [-0.37, 0.66, 6.6, 7.8, 8.6], "r²SCAN+rVV10": [-0.41, 0.74, 5.7, 7.1, 8.0], "optB88-vdW": [-0.26, 0.66, 6.6, 7.8, 8.6], "RPBE": [-0.29, 0.54, 7.8, 8.8, 9.5], "bonds_at_the_saddle": "Al–N 3.28 Å", "log10_prefactor": 13.6}, {"step": "N(CH3)2* → CH3NCH2* + H*", "times": "3", "values": "as above"}, {"step": "CH3NCH2* → CH3NCH2(g)", "times": "3", "values": "as above"}]}]}, "competing_reactions": {"fastest_steps_of_each_reactant_and_ligand": {"Ni(CO)4*": [{"step": "Ni(CO)4* → Ni(CO)3* + CO*", "values": "as above"}, {"step": "Ni(CO)4* → Ni(CO)4(g)", "rev-vdW-DF2": [2.13, 2.13, -3.7, 0.2, 2.9], "r²SCAN+rVV10": [2.44, 2.44, -7.0, -2.5, 0.6], "optB88-vdW": [2.21, 2.21, -4.6, -0.5, 2.3], "RPBE": [0.58, 0.58, 12.8, 13.1, 13.1], "log10_prefactor": 18.9}], "Al(N(CH3)2)3*": [{"step": "Al(N(CH3)2)3* → Al(N(CH3)2)2* + N(CH3)2*", "values": "as above"}, {"step": "Al(N(CH3)2)3* → Al(N(CH3)2)3(g)", "rev-vdW-DF2": [3.4, 3.4, -16.4, -10.2, -5.9], "r²SCAN+rVV10": [3.63, 3.63, -18.8, -12.2, -7.6], "optB88-vdW": [3.52, 3.52, -17.6, -11.2, -6.8], "RPBE": [1.72, 1.72, 1.5, 4.6, 6.7], "log10_prefactor": 19.7}], "H2*": [{"step": "H2* → H2(g)", "values": "as above"}, {"step": "H2* → 2 H*", "rev-vdW-DF2": [-1.0, 0.2, 8.2, 8.5, 8.6], "r²SCAN+rVV10": [-1.13, 0.22, 7.9, 8.3, 8.5], "optB88-vdW": [-1.07, 0.22, 8.0, 8.3, 8.5], "RPBE": [-0.84, 0.32, 6.9, 7.4, 7.7], "bonds_at_the_saddle": "H–H 0.83 Å", "log10_prefactor": 10.2}], "CO*": [{"step": "CO* → C* + O*", "rev-vdW-DF2": [-1.71, 0.45, 8.3, 9.1, 9.7], "r²SCAN+rVV10": [-1.8, 0.53, 7.5, 8.4, 9.1], "optB88-vdW": [-1.84, 0.38, 9.0, 9.7, 10.2], "RPBE": [-1.76, 0.46, 8.1, 9.0, 9.6], "bonds_at_the_saddle": "C–O 2.03 Å", "log10_prefactor": 13.0}, {"step": "CO* → CO(g)", "values": "as above"}], "N(CH3)2*": [{"step": "N(CH3)2* → CH3NCH2* + H*", "values": "as above"}]}, "the_precursor_alone": {"about": "One dose and purge of the precursor on the clean face at 400 °C, in rev-vdW-DF2's simulation.", "gases_given_off_less_taken_up_per_nm2": {"CO(g)": 7000, "Ni(CO)4(g)": -1800}, "left_on_each_nm2": {"Ni*": 12, "O*": 5.2, "C*": 5.2}, "one_of_its_routes": "Ni(CO)4(g) → Ni(s) + 4 CO(g)", "steps": [{"step": "Ni(CO)4(g) → Ni(CO)4*", "values": "as above"}, {"step": "Ni(CO)4* → Ni(CO)3* + CO*", "values": "as above"}, {"step": "Ni(CO)3* → Ni(CO)2* + CO*", "values": "as above"}, {"step": "Ni(CO)2* → Ni(CO)* + CO*", "values": "as above"}, {"step": "Ni(CO)* → Ni* + CO*", "values": "as above"}, {"step": "CO* → CO(g)", "times": "4", "values": "as above"}, {"step": "Ni* → Ni(s)", "values": "as above"}]}, "by_thermodynamics": {"about": "Each reactant's most favourable overall reaction by itself or with the film, whatever its rate, among the calculated solids and this network's gases, by rev-vdW-DF2's free energy at 300 °C.", "Ni(CO)4": {"reaction": "49/6 NiAl(s) + Ni(CO)4(g) → 11/6 Ni5Al3(s) + 4/3 Al2O3(s) + 4 C(s)", "electronic energy, and free energy at 200, 300 and 400 °C with each gas at 1 bar, in eV": {"rev-vdW-DF2": [-13.51, -11.48, -11.09, -10.68], "r²SCAN+rVV10": [-14.37, -12.34, -11.94, -11.54], "optB88-vdW": [-14.27, -12.24, -11.84, -11.44], "RPBE": [-9.69, -7.66, -7.27, -6.86]}, "agreement": "The functionals agree on the sign at 300 °C, where they differ by up to 4.67 eV, or 44% of its mean size."}, "Al(N(CH3)2)3": {"reaction": "10 NiAl(s) + [Al(N(CH3)2)3]2(g) → 2 Ni5Al3(s) + 6 AlN(s) + 3 C(s) + 9 CH4(g)", "electronic energy, and free energy at 200, 300 and 400 °C with each gas at 1 bar, in eV": {"rev-vdW-DF2": [-14.63, -19.82, -20.74, -21.63], "r²SCAN+rVV10": [-15.45, -20.65, -21.56, -22.46], "optB88-vdW": [-15.64, -20.83, -21.74, -22.64], "RPBE": [-13.9, -19.09, -20.0, -20.9]}, "agreement": "The functionals agree on the sign at 300 °C, where they differ by up to 1.74 eV, or 8% of its mean size."}, "H2": "none"}, "decomposition_in_the_gas": {"method": "Single points in Gaussian bases in our DFT code, on PBE0-D3(BJ) structures, for the single steps that a search with the learned potential OrbMol-v2 found likeliest. Saddles have transition-state theory's rates, and bonds that break without one a ceiling, from rejoining at every collision. The rates are for 10 Pa of the vapour in 100 Pa of N2, and are forward ones alone, so less is lost where the products rejoin. Surfaces, chains and routes of several steps aren't counted, and can be far faster. Against 5 measured rates of silanes' and aluminium alkyls' eliminations at high pressure, the rates were off by a mean factor of 18.1 in ωB97M-V, 19.8 in PBE0-D3(BJ) and 86.0 in r²SCAN-D4. As free-energy barriers, in ωB97M-V, 8 differences between them of over 0.2 eV (0.68 on average) were 29% off, and 100% had the right sign. So ωB97M-V missed our pass mark (tenfold, with differences under 50% off and 85% right in sign). No transition metal's rate was checked, nor the slowing at low pressure. These rates aren't in the simulation.", "Ni(CO)4": {"fastest_at_400_°C": "Ni(CO)4 → Ni(CO)3 + CO", "doubts": ["Some of these results are doubtful; see the notes after them."], "log10 of a ceiling on the calculated channels' forward rate per second at 200, 300 and 400 °C": {"ωB97M-V": [4.4, 5.4, 6.0], "PBE0-D3(BJ)": [3.4, 4.7, 5.5], "r²SCAN-D4": [1.8, 3.6, 4.7], "ωB97M(2)": [0.3, 2.5, 3.9], "CCSD(T)": [2.6, 4.2, 5.1]}, "notes_on_the_results": {"doubts": ["ωB97M-V's energy of Ni(CO)4 → Ni(CO)3 + CO is 29 kJ/mol below CCSD(T)'s 131 (both electronic), so the main value is unsure."]}}, "Al(N(CH3)2)3": {"fastest_at_400_°C": "Al(N(CH3)2)3 → AlH(N(CH3)2)2 + CH3NCH2", "doubts": ["These are the rates of the route through single Al(N(CH3)2)3 alone, and neither the vapour's rate nor a ceiling on it: at 300 °C it's mostly oligomers, which may decompose far faster by themselves.", "Some of these results are doubtful; see the notes after them."], "log10 of the calculated channels' forward rate per second at 200, 300 and 400 °C": {"ωB97M-V": [-10.5, -5.0, -1.2], "PBE0-D3(BJ)": [-9.6, -4.3, -0.5], "r²SCAN-D4": [-8.3, -3.2, 0.4], "ωB97M(2)": [-10.5, -5.0, -1.2], "CCSD(T)": [-10.8, -5.3, -1.4]}, "notes_on_the_results": {"doubts": ["The splitting of Al2(N(CH3)2)6 isn't counted as decomposition. In ωB97M-V, under 0.1% of the formula units in 10 Pa are single Al(N(CH3)2)3 at 100 °C, and 16.8% at 400 °C. The total lacks their reactions with each other, and the oligomers' own channels."]}}, "H2": {"fastest_at_400_°C": "H2 → 2 H", "log10 of a ceiling on the calculated channels' forward rate per second at 200, 300 and 400 °C": {"ωB97M-V": [-39.8, -31.6, -25.8], "PBE0-D3(BJ)": [-38.0, -30.1, -24.5], "r²SCAN-D4": [-39.4, -31.3, -25.6], "ωB97M(2)": [-39.8, -31.6, -25.8], "CCSD(T)": [-40.2, -31.9, -26.1]}}}}, "simulated_growth": {"about": "Simulated every 25 °C. Growth is the metal's atoms a nm² in the last cycle, and counts from 0.15. It's unlimited, as in chemical vapour deposition, if it's over 30 or if a dose of the precursor by itself still deposits over a quarter as much after 200 to 1,900 s of it, on the shared steps, which lack any traps or routes that this cycle's add. That deposit may then still be changing, by tenfold or more. What one reactant deposits otherwise is named at about that share, and etching is a net loss of the metal. Such rates assume an endless supply of gas. Self-limited growth needn't be saturated, since the cycle may clear the residues that stop a reactant by itself. A window is where growth is self-limited, the metal's share of the deposit is within 9 at.% of the film's, the precursor doesn't go on depositing with its residues, and no foreign solid is named. One is named only if it's favoured at the end of every dose (in unlimited growth, of the precursor's), among the elements and the incomplete set of compounds, nearly all binary, that were calculated. The face also has to hold over one atom a nm² of each of its foreign elements, even if only in whole ligands, so a solid may be favoured within a window too. Of several, the one that gains most for each of its atoms is named, though another may be more stable. Where the cycles swing, and no solid passes that test in all of them, one that passes it in over half of them is named. All four functionals put every checked deposition from a halide, a carbonyl or RuO4 too far uphill, by about half of its enthalpy's mean size, so a lack of growth, or etching, may be false even where they agree.", "doubt": "Any metal from the precursor by itself grows at this compound face's rates, though it would soon cover the face, so such growth may be false. The precursor's carbon has no sink in the model's main runs, so any that stays shuts the face, and limits the growth by assumption. A lack of deposition by the precursor alone, or a window's upper end, is therefore no sign that it's stable. In the other limit, if its carbon can also become graphite with no barrier, which may be too easy, the precursor alone first goes on depositing at 125 °C in rev-vdW-DF2. Only bare C atoms and chains become graphite, so any other fragments can jam the face, and delay that by over 100 K. At 275 °C in rev-vdW-DF2; 375 °C in optB88-vdW the cycles don't settle, but swing, and their mean is given. Such swings need the model's uniform layer, and may not be real. In rev-vdW-DF2 at 275 to 375 °C a dose converts or removes nearly all of the main solid in the one layer within reach, so with a deeper reach it might go on. Near or below the simulated amounts of O*, DFT's layers rebuild the face or react, so their saturation is unsure, and a real face may go on reacting.", "rev-vdW-DF2": {"outcomes": {"50 to 75 °C": "no growth of NiAl, with solid C favoured", "100 to 125 °C": "no growth of NiAl, with solid C favoured; the precursor by itself deposits more if its residues can form Ni3C (which is unstable to its elements at 300 °C, and so stands for an impure film)", "150 to 175 °C": "unlimited growth, with solid C favoured; the precursor by itself deposits more if its residues can form Ni3C (which is unstable to its elements at 300 °C, and so stands for an impure film)", "200 °C": "unlimited growth, off the film's composition, with solid C favoured; the co-reactant by itself, from the clean face, goes on depositing its own metal", "225 to 250 °C": "unlimited growth, off the film's composition, with solid C favoured; the precursor by itself deposits more if its residues can form Ni3C (which is unstable to its elements at 300 °C, and so stands for an impure film)", "275 °C": "unlimited growth, off the film's composition, with solid C favoured; a dose converts or removes nearly all of the main solid within reach, so the amounts may depend on that assumed depth; the precursor by itself deposits more if its residues can form Ni3C (which is unstable to its elements at 300 °C, and so stands for an impure film)", "300 to 350 °C": "unlimited growth, off the film's composition, with solid C favoured; a dose converts or removes nearly all of the main solid within reach, so the amounts may depend on that assumed depth", "375 °C": "unlimited growth, off the film's composition; a dose converts or removes nearly all of the main solid within reach, so the amounts may depend on that assumed depth", "400 to 425 °C": "unlimited growth, off the film's composition, with solid Al2O3 favoured; the co-reactant by itself, from the clean face, goes on depositing its own metal", "450 to 475 °C": "unlimited growth, off the film's composition; the co-reactant by itself, from the clean face, goes on depositing its own metal", "500 to 525 °C": "unlimited growth, off the film's composition, with solid C favoured; a dose converts or removes nearly all of the main solid within reach, so the amounts may depend on that assumed depth; the co-reactant by itself, from the clean face, goes on depositing its own metal", "550 to 650 °C": "unlimited growth, off the film's composition, with solid C favoured; the co-reactant by itself, from the clean face, goes on depositing its own metal"}, "°C": [100, 150, 200, 250, 300, 350, 400], "Ni in a cycle": [0.064, 0.28, 3.7, 14, 210, 260, 23], "Al in a cycle": [0.029, 0.36, 5.5, 21, 320, 380, 48], "Ni from the precursor alone, with no sink for its carbon": [0.13, 5.1, 72, 95, 1.9, 8.2, 41], "the same if its residues can form solids": [0.16, 6.9, 73, 200, 7.0, 0.84, 0.36], "Ni from the precursor alone, if its residues can form solids, and its carbon graphite, with no barrier": [0.13, 5.5, 68, 200, 6.9, 0.84, 0.36], "atoms from Al(N(CH3)2)3 alone, in one dose after a long exposure of the clean face": [0, 0.018, 0.99, -0.0051, 0, 3.2, 31], "still_changing_in_the_last_cycle": "100, 200 to 225 and 300 to 400 °C", "where_the_layer_swings_from_cycle_to_cycle_so_that_the_last_ones'_mean_is_given": "275 °C", "C left in broken ligands by its first dose": [1.6, 2.3, 2.2, 2.5, 2.9, 4.8, 5.2], "at_125_°C_where_the_cycles_give_no_growth": {"left_on_each_nm2": {"CH3NCH*": 3.0, "H*": 2.6, "Ni*": 2.5, "O*": 2.1}, "most_limiting_step": "CH3NCH2* → CH3NCH2(g), in the dose and purge of H2. Its barrier on the bare face is 2.70 eV. Made ten times faster both ways, it raises the growth a few cycles later from 0.12 to 0.28, the most of 11 tried that pile up no residue. Over the last 20 of 200 more cycles the mean growth is 0.43 with that haste, and 0.12 without."}}, "r²SCAN+rVV10": {"outcomes": {"50 to 125 °C": "no growth of NiAl, with solid C favoured", "150 to 175 °C": "unlimited growth, off the film's composition, with solid C favoured; the precursor by itself deposits more if its residues can form Ni3C (which is unstable to its elements at 300 °C, and so stands for an impure film)", "200 °C": "unlimited growth, with solid C favoured; the precursor by itself deposits more if its residues can form Ni3C (which is unstable to its elements at 300 °C, and so stands for an impure film)", "225 to 325 °C": "unlimited growth, off the film's composition, with solid C favoured; the precursor by itself deposits more if its residues can form Ni3C (which is unstable to its elements at 300 °C, and so stands for an impure film)", "350 °C": "unlimited growth, off the film's composition, with solid C favoured; a dose converts or removes nearly all of the main solid within reach, so the amounts may depend on that assumed depth", "375 °C": "unlimited growth, off the film's composition, with solid Al2O3 favoured; a dose converts or removes nearly all of the main solid within reach, so the amounts may depend on that assumed depth", "400 °C": "unlimited growth, off the film's composition, with solid Al2O3 favoured; a dose converts or removes nearly all of the main solid within reach, so the amounts may depend on that assumed depth; the co-reactant by itself, from the clean face, goes on depositing its own metal", "425 to 500 °C": "unlimited growth, off the film's composition, with solid Al2O3 favoured; the co-reactant by itself, from the clean face, goes on depositing its own metal", "525 °C": "unlimited growth, off the film's composition, with solid Al2O3 favoured; a dose converts or removes nearly all of the main solid within reach, so the amounts may depend on that assumed depth; the co-reactant by itself, from the clean face, goes on depositing its own metal", "550 to 600 °C": "unlimited growth, off the film's composition, with solid C favoured; a dose converts or removes nearly all of the main solid within reach, so the amounts may depend on that assumed depth; the co-reactant by itself, from the clean face, goes on depositing its own metal", "625 to 650 °C": "unlimited growth, off the film's composition, with solid C favoured; the co-reactant by itself, from the clean face, goes on depositing its own metal"}, "°C": [100, 150, 200, 250, 300, 350, 400], "Ni in a cycle": [0, 0.36, 0.85, 1.1, 26, 620, 85], "Al in a cycle": [0, 0.14, 1.2, 1.7, 49, 980, 130], "Ni from the precursor alone, with no sink for its carbon": [0, 0.15, 1.9, 10, 110, 36, 27], "the same if its residues can form solids": [0, 0.18, 2.6, 17, 170, 100, 4.2], "Ni from the precursor alone, if its residues can form solids, and its carbon graphite, with no barrier": [0, 0.15, 2.6, 17, 170, 98, 4.2], "atoms from Al(N(CH3)2)3 alone, in one dose after a long exposure of the clean face": [0, 0.017, 0.14, 0.13, 1.2, 13, 76], "still_changing_in_the_last_cycle": "125, 200 to 225 and 350 to 425 °C", "C left in broken ligands by its first dose": [1.1, 1.5, 2.0, 2.7, 2.7, 2.7, 4.2], "at_125_°C_where_the_cycles_give_no_growth": {"left_on_each_nm2": {"H*": 5.2, "Ni*": 4.1, "Ni(CO)*": 3.6, "Al(N(CH3)2)3*": 1.8}, "most_limiting_step": "Ni(CO)* → Ni* + CO*, in the dose and purge of Al(N(CH3)2)3. Its barrier on the bare face is 1.28 eV. Made ten times faster both ways, it raises the growth a few cycles later from 0.086 to 0.33, the most of 12 tried that pile up no residue. Over the last 20 of 200 more cycles the mean growth is 0.24 with that haste, and 0.084 without. It makes a bare adatom, which real growth may not need."}}, "optB88-vdW": {"outcomes": {"50 to 75 °C": "no growth of NiAl, with solid C favoured", "100 to 150 °C": "no growth of NiAl, with solid C favoured; the precursor by itself deposits more if its residues can form Ni3C (which is unstable to its elements at 300 °C, and so stands for an impure film)", "175 to 225 °C": "unlimited growth, with solid C favoured; the precursor by itself deposits more if its residues can form Ni3C (which is unstable to its elements at 300 °C, and so stands for an impure film)", "250 to 300 °C": "unlimited growth, off the film's composition, with solid C favoured; the precursor by itself deposits more if its residues can form Ni3C (which is unstable to its elements at 300 °C, and so stands for an impure film)", "325 to 350 °C": "unlimited growth, off the film's composition, with solid C favoured", "375 to 400 °C": "unlimited growth, with solid C favoured; a dose converts or removes nearly all of the main solid within reach, so the amounts may depend on that assumed depth", "425 °C": "unlimited growth, with solid Al2O3 favoured; a dose converts or removes nearly all of the main solid within reach, so the amounts may depend on that assumed depth", "450 °C": "unlimited growth, off the film's composition, with solid Al2O3 favoured; a dose converts or removes nearly all of the main solid within reach, so the amounts may depend on that assumed depth", "475 °C": "unlimited growth, off the film's composition, with solid Al2O3 favoured", "500 to 550 °C": "unlimited growth, off the film's composition, with solid C favoured; a dose converts or removes nearly all of the main solid within reach, so the amounts may depend on that assumed depth", "575 to 650 °C": "unlimited growth, off the film's composition, with solid C favoured; the co-reactant by itself, from the clean face, goes on depositing its own metal"}, "°C": [100, 150, 200, 250, 300, 350, 400], "Ni in a cycle": [0.0097, 0.15, 0.69, 0.81, 0.61, 77, 72], "Al in a cycle": [0.0091, 0.16, 0.72, 1.2, 0.93, 8.0, 85], "Ni from the precursor alone, with no sink for its carbon": [0.32, 10, 28, 1.6, 0.2, 0.73, 5.5], "the same if its residues can form solids": [0.43, 16, 100, 11, 0.6, 0.23, 0.12], "Ni from the precursor alone, if its residues can form solids, and its carbon graphite, with no barrier": [0.35, 13, 120, 11, 0.6, 0.23, 0.12], "still_changing_in_the_last_cycle": "175 to 200 and 400 to 450 °C", "earlier_cycles_that_did_grow_where_the_last_doesn't,_if_ten_or_more": {"150 °C": 23}, "where_the_layer_swings_from_cycle_to_cycle_so_that_the_last_ones'_mean_is_given": "375 °C", "C left in broken ligands by its first dose": [2.2, 3.2, 3.0, 3.9, 4.4, 5.2, 5.2], "at_150_°C_where_the_cycles_give_no_growth": {"left_on_each_nm2": {"Ni*": 6.0, "O*": 3.2, "C*": 3.2, "H*": 2.8}, "most_limiting_step": "Ni(CO)* → Ni* + CO*, in the dose and purge of Ni(CO)4. Its barrier on the bare face is 1.06 eV. Made ten times faster both ways, it raises the growth a few cycles later from 0.15 to 0.61, the most of 12 tried that pile up no residue. Over the last 20 of 200 more cycles the mean growth is 0.52 with that haste, and 0.15 without. It makes a bare adatom, which real growth may not need."}}, "RPBE": {"outcomes": {"50 to 75 °C": "no growth of NiAl, with solid C favoured", "100 to 125 °C": "self-limited growth, with solid C favoured", "150 °C": "self-limited growth, off the film's composition, with solid C favoured", "175 to 225 °C": "no growth of NiAl, with solid C favoured", "250 °C": "no growth of NiAl, with solid C favoured; the precursor by itself deposits more if its residues can form Ni3C (which is unstable to its elements at 300 °C, and so stands for an impure film)", "275 to 325 °C": "unlimited growth, off the film's composition, with solid C favoured; the precursor by itself deposits more if its residues can form Ni3C (which is unstable to its elements at 300 °C, and so stands for an impure film)", "350 to 375 °C": "the cycles deposit an excess of the co-reactant's metal, with solid C favoured", "400 to 425 °C": "unlimited growth, off the film's composition, with solid C favoured", "450 to 650 °C": "unlimited growth, off the film's composition, with solid C favoured; the co-reactant by itself, from the clean face, goes on depositing its own metal"}, "°C": [100, 150, 200, 250, 300, 350, 400], "Ni in a cycle": [0.36, 0.26, 0.07, 0.14, 0.21, 0.072, 0.17], "Al in a cycle": [0.38, 0.38, 0.11, 0.35, 3.4, 12, 56], "Ni from the precursor alone, with no sink for its carbon": [0, 0, 0.029, 0.33, 0.5, 0.4, 0.4], "the same if its residues can form solids": [0, 0, 0.031, 0.41, 1.1, 0.3, 0.25], "Ni from the precursor alone, if its residues can form solids, and its carbon graphite, with no barrier": [0, 0.023, 0.021, 0.056, 0.14, 0.26, 0.21], "atoms from Al(N(CH3)2)3 alone, in one dose after a long exposure of the clean face": [0, 0.03, 0.025, 0.12, 0.0061, 0.014, 0.019], "still_changing_in_the_last_cycle": "75, 125, 175 and 225 to 275 °C", "earlier_cycles_that_did_grow_where_the_last_doesn't,_if_ten_or_more": {"175 °C": 48, "200 °C": 13}, "C left in broken ligands by its first dose": [1.5, 1.6, 1.7, 1.9, 1.9, 1.8, 1.7], "at_75_°C_where_the_cycles_give_no_growth": {"left_on_each_nm2": {"Ni*": 4.6, "H*": 3.7, "Ni(CO)*": 2.5, "O*": 1.4}, "most_limiting_step": "Ni(CO)* → Ni* + CO*, in the dose and purge of Al(N(CH3)2)3. Its barrier on the bare face is 1.10 eV. Made ten times faster both ways, it raises the growth a few cycles later from 0.09 to 0.62, the most of 14 tried that pile up no residue. Over the last 20 of 200 more cycles the mean growth is 0.34 with that haste, and 0.097 without. It makes a bare adatom, which real growth may not need."}}, "rev-vdW-DF2, if every adsorbate crowds every other": {"50 to 100 °C": "no growth of NiAl, with solid C favoured", "125 °C": "unlimited growth, off the film's composition, with solid C favoured; the precursor by itself deposits more if its residues can form Ni3C (which is unstable to its elements at 300 °C, and so stands for an impure film)", "150 °C": "no growth of NiAl, with solid C favoured; the precursor by itself deposits more if its residues can form Ni3C (which is unstable to its elements at 300 °C, and so stands for an impure film)", "175 to 350 °C": "unlimited growth, off the film's composition, with solid C favoured; the precursor by itself deposits more if its residues can form Ni3C (which is unstable to its elements at 300 °C, and so stands for an impure film)", "375 to 425 °C": "unlimited growth, off the film's composition, with solid C favoured", "450 °C": "unlimited growth, off the film's composition", "475 to 550 °C": "unlimited growth, off the film's composition; the co-reactant by itself, from the clean face, goes on depositing its own metal", "575 to 650 °C": "unlimited growth, off the film's composition, with solid C favoured; the co-reactant by itself, from the clean face, goes on depositing its own metal"}}, "one_simulated_cycle": {"about": "Cycle 100 of rev-vdW-DF2's simulation at 150 °C, on each nm². Only the largest amounts are given.", "doses": [{"dose": "Ni(CO)4", "gases_given_off_less_taken_up": {"CO(g)": 1.1, "Ni(CO)4(g)": -0.28, "H2(g)": 0.23, "CH3NCH2(g)": 0.13}, "left_after_its_purge": {"CH3NCH*": 2.6, "O*": 2.4, "C*": 2.0, "Al*": 2.0, "Al(N(CH3)2)3*": 1.3, "H*": 1.1}, "change_in_solids": {"NiAl(s)": 0.88, "Ni2Al3(s)": -0.2, "Ni3Al4(s)": -0.065}}, {"dose": "Al(N(CH3)2)3", "gases_given_off_less_taken_up": {"CH3NCH2(g)": 0.61, "H2(g)": 0.46, "[Al(N(CH3)2)3]2(g)": -0.2, "Al(N(CH3)2)3(g)": 0.0094}, "left_after_its_purge": {"CH3NCH*": 2.7, "O*": 2.4, "Al*": 2.0, "C*": 2.0, "Al(N(CH3)2)3*": 1.8, "H*": 1.1}, "change_in_solids": {"NiAl(s)": -0.8, "Ni2Al3(s)": 0.26, "Ni3Al4(s)": 0.098}}, {"dose": "H2", "gases_given_off_less_taken_up": {"CH3NCH2(g)": 0.36, "H2(g)": -0.14, "Al(N(CH3)2)3(g)": 0.0064, "[Al(N(CH3)2)3]2(g)": 0.0056}, "left_after_its_purge": {"CH3NCH*": 2.7, "O*": 2.4, "Al*": 2.0, "C*": 2.0, "H*": 1.5, "Al(N(CH3)2)3*": 1.4}, "change_in_solids": {}}], "atoms_still_piling_up_in_each_cycle": {"H": 0.0069}}, "simulated_window_up_to_400_°C": {"rev-vdW-DF2": "none", "r²SCAN+rVV10": "none", "optB88-vdW": "none", "RPBE": "none", "agreement": "No functional has one.", "rev-vdW-DF2, if every adsorbate crowds every other": "none", "self-limited growth, without the window's other conditions": {"rev-vdW-DF2": "none", "r²SCAN+rVV10": "none", "optB88-vdW": "none", "RPBE": "100 to 150 °C"}}}